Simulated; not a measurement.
{"formula": "UO2Cl2", "space_group": "Pnma", "property": "point defect", "of": {"defect": "N on O's site", "site": ["O", "4c", 0.3334, 0.25, 0.2908]}, "method": {"name": "r²SCAN supercell at one k-point, searched from several starting structures in PBEsol, corrected for its size, and set against HSE06's band edges", "program": "VASP 6.6.1, with our DFT code for the band edges and the permittivity, and pydefect 0.10.1 for the correction", "known_error": "Twenty-four acceptors' levels were 0.26 eV from measured ones on average, and mostly too deep; formation energies were 0.5 eV off for Schottky and Frenkel pairs, nearly all in halides, and a like calculation of neutral oxygen vacancies was 0.8 eV off."}, "notes": ["The remaining notes are on the crystal's structure and ground state.", "Where empty 5f levels set the gap, that in r²SCAN can be far narrower than a hybrid functional's, and we haven't tested it against measurement.", "With spin–orbit coupling a gap in r²SCAN is usually too narrow, so it needn't be nearer the real one than the gap without."], "caution": "Some of these results are doubtful; see the notes after them.", "structure": {"cell": {"a": 5.792, "b": 8.471, "c": 8.79}, "sites": [["U", "4c", 0.0665, 0.25, 0.0699], ["O", "4c", 0.2999, 0.25, 0.9449], ["O", "4c", 0.3334, 0.25, 0.2908], ["Cl", "8d", 0.1824, 0.558, 0.1256]], "relaxed_in": "r²SCAN", "starting_structure": "a measured one from the Crystallography Open Database"}, "values": {"host_band_gap_eV": 3.43, "stable_charges": [3, 2, 0, -1], "further_charges_may_be_stable": true, "transition_levels": [{"charges": "+3/+2", "above_valence_band_eV": 0.22, "below_conduction_band_eV": 3.21}, {"charges": "+2/0", "above_valence_band_eV": 0.97, "below_conduction_band_eV": 2.46}, {"charges": "0/-1", "above_valence_band_eV": 1.06, "below_conduction_band_eV": 2.37}], "formation_energy_with_fermi_level_at_valence_band_top_eV": {"+3": 2.65, "+2": 2.86, "+1": 3.9, "0": 4.8, "-1": 5.86}, "formation_energy_with_fermi_level_in_mid_gap_eV": 4.14, "growth_for_these_energies": {"chemical_potentials_from_elements_at_0_K_eV": {"N": -1.03, "O": -1.63}, "in_equilibrium_with": ["N₂ gas at 1000 K and 1 bar", "solid U₂O₃Cl₄ from our own calculations", "solid UO₂Cl (structure by analogy)"]}, "unpaired_electrons": {"+3": 0, "+2": 1, "0": 1, "-1": 0}, "capture_of_a_carrier": {"charge_before": 0, "captures": "electron", "zero_phonon_line_eV": 2.37, "relaxation_energy_eV": 0.43, "mean_phonon_energy_meV": 45, "huang_rhys_factor": 9.6, "classical_barrier_to_nonradiative_capture_eV": 2.2, "emission_peak_if_radiative_eV": 1.94, "emission_width_at_300_K_eV": 0.39}}, "ground_state": {"method": "r²SCAN", "program": "our DFT code", "energy_above_hull_meV_per_atom": 0, "magnetic_order": "none"}, "notes_on_the_results": {"notes": ["Charges from +3 to −1 were calculated, in a supercell of 60 atoms whose images lie 10.3 Å apart. There, at one mean-value k-point, away from Γ, VASP relaxed 19 defect structures with PBEsol, and then, with r²SCAN, the best at each charge that the defect held. A relaxation stops, often at its first step in the second functional, once it is predicted to gain under 4 meV more in the first or 8 meV in the second, and that gain is counted. One that runs out of steps may have up to 50 meV left. The size correction (after Kumagai and Oba) uses a static permittivity of 5.3 to 14.3 by axis. Of two sites it is on the one that is lowest at a charge of −1, by 0.80 eV in PBEsol. Its other charges were started only there, and on another site its levels may differ.", "Aligned by the mean electrostatic potential, HSE06's valence-band top lies 0.46 eV below r²SCAN's, and its conduction-band bottom 0.84 eV above r²SCAN's, whose gap is 2.14 eV with the supercell's settings. These values leave out spin–orbit coupling, which narrows the ground state's gap by 0.34 eV. Unless it is said below, a deep level stays put while those edges move, so its depth changes by that edge's shift.", "The level (+2/0) takes more than one electron at once, but there the charge +1 lies 0.07 eV higher, so near that a negative U isn't shown.", "At a charge of −1, it has 1 U at 1.84 Å, where O had 1 U at 1.82 Å. At a charge of 0, with one unpaired electron and 70% of the atoms' spin on one U and one N, it has 1 U at 1.83 Å, where O had 1 U at 1.82 Å. At a charge of +2, with one unpaired electron and 72% of the atoms' spin on one N and one O, it has 1 O at 1.31 Å, where O had 1 U at 1.82 Å (of which 1 U is now 2.29 Å away), and lies 0.7 Å off the site, and one O atom has moved 1.3 Å towards the defect's site. At a charge of +3, it has 1 O at 1.23 Å, where O had 1 U at 1.82 Å (of which 1 U is now 2.58 Å away), and lies 0.9 Å off the site, and one O atom has moved 1.2 Å towards the defect's site.", "By these energies the crystal can't form from Cl₂ and O₂ at 1000 K and 1 bar (−1.20 eV for Cl and −1.10 eV for O), so the growth that needs the least of those gases is taken, whether or not it is the best.", "At a charge of 0 the defect can capture an electron from the conduction-band bottom, which frees 2.37 eV. The atoms then move, by 1.9 amu^½ Å in mass-weighted distance, and give 0.43 eV to phonons, so the emission peaks at 1.94 eV. Of that relaxation, 0.22 eV is the correction for the cell's size, mostly for the ions' polarisation beyond it. The motion and its forces are only those within the cell. By the forces that set off that motion, the phonons' mean energy is 45 meV, and so the Huang–Rhys factor is 9.6. That makes the band 0.32 eV wide at half its height in the cold, and 0.39 eV at 300 K. The two states' parabolas cross 2.2 eV up, which is the classical barrier to capture without light. Any error in HSE06's gap passes into these energies. Stiff modes rule the phonons' mean energy, so the Huang–Rhys factor is a lower bound. The electron is taken from its band's edge, though by this method it first traps itself in this crystal, by 0.50 eV, which would lower the zero-phonon line by as much. In our tests in GaN, this method's emission peaks were 0.15 to 0.9 eV too low.", "Much of the conduction-band bottom lies on U, whose 5f levels r²SCAN misplaces, so the defect's levels are less sure than usual. That near the valence-band top, and at so high a charge, (+3/+2) may not lie in the gap at all, given the error of the correction for the cell's size.", "The size correction reaches 1.8 eV, so the energy at a charge of +3 is less sure. The level (+3/+2) lies inside r²SCAN's own valence band, and would leave the gap if it moved with that edge to HSE06's. By this method, the last hole at a charge of +3 is bound hardly more deeply, if at all, than one that traps itself in the perfect crystal, which gains 0.79 eV with its self-interaction avoided. So it may belong or pass to the host, and that charge may not be stable. Only the nearest neighbours are listed, so longer bonds may be left out. HSE06 often makes so wide a gap too narrow, by a few tenths of an eV or, in the widest, by over 2 eV, so levels may lie further from one edge or both than is given, and one just inside the true gap may be missed. The edges' error also passes into the formation energies of charged states, and of those with a shallow or localised carrier."]}, "run_times": {"this_property": ["Our DFT code, r²SCAN single point (20 atoms, 24 k-points): 41 s on 4 vCPUs (AMD EPYC).", "Our DFT code, HSE06 single point with band energies (20 atoms, 36 k-points, bands at 3 k-points): 5.5 min on 16 vCPUs (Intel Xeon).", "Our DFT code, r²SCAN single point with band energies (20 atoms, 54 k-points, bands at 4 k-points): 10 s on 4 vCPUs (AMD EPYC).", "Our DFT code, r²SCAN DFPT Γ-point phonons, permittivity and Born charges with their ground state (20 atoms, 54 k-points, 96-point k-mesh for the field's response in a reduced basis): 18 min on 16 vCPUs (Intel Xeon).", "pydefect, finite-size charge corrections, 22 runs: 2 to 3 s each on 4 vCPUs (AMD EPYC), summing to 56 s.", "Its runs, timed or not, include those on the perfect crystal, and any on an element, but not those behind its hull of competing phases."]}}